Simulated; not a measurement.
{"material": "Ag(001) on GaN(10−10) (wurtzite structure)", "family": "metal films on covalent crystals", "design": {"metal": "Ag(001)", "substrate": "GaN(10-10)"}, "interface": "Ag(001) on GaN(10−10) (wurtzite structure)", "metal_structure": "fcc", "model": "A clean film on a clean face, at 0 K. It is strained to a common cell with at least six of its atoms to a layer, and never to a smaller one or a multiple of that, even where the two lattices match, so it usually meets the face at many different sites. The work of adhesion is the work to part them, or twice the metal's surface energy if that is less. The contact angle follows from it by the Young–Dupré equation.", "method": "r²SCAN+rVV10 with PAW at 450 eV, in the DFT code. The learned potential PET-MAD searched for the face's reconstruction and the film's placing, and DFT relaxed the lowest that it found, with the ceramic's lower half held and the film's outer layers rigid. There is no dipole correction. Each material's crystal and surface energy, and an insulator's band edges, were calculated once beforehand, and aren't among this design's timed runs.", "check_against_measurements": {"summary": "This method failed its check. The work of adhesion was compared with published wetting, mostly read at second hand. Nearly all is of liquid drops, whose works were divided by 0.78, the median ratio of the liquids' measured tensions to the calculated surface energies. On 27 pairs, changes were 0.65 J/m² off, where 0.45 was allowed and predicting none gives 0.61, and the values were 0.7 J/m² too high on average, perhaps because the measured faces were oxidised. Changes of metal on one crystal were 0.44 off, against 0.70, and changes of crystal 0.92, against 0.36. The angle was not scored, and the height and the barrier are unchecked. Only six of the listed crystals were compared, and no film of Sb, Bi or a compound.", "properties": {}}, "work_of_adhesion_J_per_m2": 1.4, "work_to_part_J_per_m2": 1.4, "work_to_part_before_sides_relax_J_per_m2": 1.73, "work_to_part_by_PET_MAD_J_per_m2": 1.04, "given_back_as_sides_relax_J_per_m2": {"film": 0.06, "ceramic": 0.27}, "contact_angle_degrees": 85, "metal_surface_energy_J_per_m2": 1.29, "ceramic_surface_energy_mean_of_both_faces_J_per_m2": 2.07, "first_layer_above_highest_ceramic_atom_angstrom": 2.2, "first_layer_to_nearest_ceramic_atom": {"Ag–Ga": {"least_angstrom": 2.55, "mean_angstrom": 2.81, "film_atoms": 12, "film_atoms_near_the_least": 8, "near_means_within_angstrom": 0.35}, "Ag–N": {"least_angstrom": 2.26, "mean_angstrom": 2.76, "film_atoms": 12, "film_atoms_near_the_least": 6, "near_means_within_angstrom": 0.35}}, "in_the_top_angstrom_of_a_cell_of_the_bare_face": "2 N and 2 Ga", "area_angstrom2": 98.6, "film_principal_strains": [0.0375, -0.0465], "angle_as_laid_between_film_shortest_in_plane_bond_and_face_shortest_repeat_degrees": 26.0, "k_mesh": [4, 2, 1], "electron_barrier_with_HSE06_edges_eV": 1.41, "ceramic_HSE06_gap_on_its_mesh_eV": 3.25, "barrier_range_over_the_middle_atoms_eV": 0.39, "barrier_definition": "The bulk's HSE06 conduction edge, lined up on the electrostatic potential at the slab's middle atoms, less the slab's r²SCAN+rVV10 Fermi level. The range is the span of those atoms' line-ups. That span is between single sites of a thin, relaxed slab, and isn't the mean's error. In 173 test designs the innermost atoms alone moved the mean by at most about 0.25 eV.", "bulk_HSE06_and_r2SCAN_edges_seconds_on_16_CPUs": 12, "structure_relaxed_by_PET_MAD": {"cell_angstrom": [[6.352, 0.0, 0.0], [0.0, 15.518, 0.0], [0.0, 0.0, 25.868]], "elements": ["Ga", "Ga", "Ga", "Ga", "Ga", "Ga", "N", "N", "N", "N", "N", "N", "Ga", "Ga", "Ga", "Ga", "Ga", "Ga", "N", "N", "N", "N", "N", "N", "Ga", "Ga", "Ga", "Ga", "Ga", "Ga", "N", "N", "N", "N", "N", "N", "Ga", "Ga", "Ga", "Ga", "Ga", "Ga", "N", "N", "N", "N", "N", "N", "Ga", "Ga", "Ga", "Ga", "Ga", "Ga", "N", "N", "N", "N", "N", "N", "Ga", "Ga", "Ga", "Ga", "Ga", "Ga", "N", "N", "N", "N", "N", "N", "Ag", "Ag", "Ag", "Ag", "Ag", "Ag", "Ag", "Ag", "Ag", "Ag", "Ag", "Ag", "Ag", "Ag", "Ag", "Ag", "Ag", "Ag", "Ag", "Ag", "Ag", "Ag", "Ag", "Ag", "Ag", "Ag", "Ag", "Ag", "Ag", "Ag", "Ag", "Ag", "Ag", "Ag", "Ag", "Ag", "Ag", "Ag", "Ag", "Ag", "Ag", "Ag", "Ag", "Ag", "Ag", "Ag", "Ag", "Ag"], "positions_angstrom": [[6.352, 0.158, 5.717], [6.352, 5.331, 5.717], [6.352, 10.504, 5.717], [3.175, 0.158, 5.717], [3.175, 5.331, 5.717], [3.175, 10.504, 5.717], [6.351, 1.953, 5.5], [6.351, 7.125, 5.5], [6.351, 12.298, 5.5], [3.175, 1.953, 5.5], [3.175, 7.125, 5.5], [3.175, 12.298, 5.5], [1.586, 2.57, 6.298], [1.586, 7.743, 6.298], [1.586, 12.916, 6.298], [4.763, 2.57, 6.298], [4.763, 7.743, 6.298], [4.763, 12.916, 6.298], [1.587, 4.512, 6.34], [1.587, 9.685, 6.34], [1.587, 14.858, 6.34], [4.763, 4.512, 6.34], [4.763, 9.685, 6.34], [4.763, 14.858, 6.34], [1.588, 0.008, 8.232], [1.588, 5.181, 8.232], [1.588, 10.354, 8.232], [4.764, 0.008, 8.232], [4.764, 5.181, 8.232], [4.764, 10.354, 8.232], [1.588, 1.957, 8.232], [1.588, 7.13, 8.232], [1.588, 12.303, 8.232], [4.764, 1.957, 8.232], [4.764, 7.13, 8.232], [4.764, 12.303, 8.232], [0.002, 2.586, 9.11], [-0.002, 7.765, 9.092], [-0.001, 12.937, 9.108], [3.178, 2.587, 9.11], [3.18, 7.764, 9.091], [3.172, 12.936, 9.105], [0.007, 4.535, 9.118], [-0.005, 9.713, 9.124], [-0.004, 14.888, 9.131], [3.18, 4.537, 9.122], [3.169, 9.712, 9.119], [3.178, 14.886, 9.128], [6.347, 15.523, 11.022], [6.386, 5.167, 10.994], [6.322, 10.332, 11.015], [3.164, 15.52, 11.011], [3.222, 5.167, 11.004], [3.133, 10.335, 11.006], [6.379, 1.952, 10.994], [6.351, 7.106, 10.955], [6.323, 12.281, 10.988], [3.18, 1.951, 10.99], [3.2, 7.109, 10.958], [3.142, 12.28, 10.981], [1.608, 2.678, 11.847], [1.6, 7.791, 11.737], [1.552, 12.972, 11.846], [4.785, 2.631, 11.84], [4.778, 7.821, 11.792], [4.724, 12.989, 11.791], [1.635, 4.594, 11.91], [1.548, 9.678, 11.874], [1.578, 14.864, 11.842], [4.808, 4.522, 11.854], [4.721, 9.711, 11.859], [4.755, 14.899, 11.903], [6.806, 17.737, 14.211], [4.3, 16.458, 13.971], [8.002, 15.238, 14.066], [5.618, 20.311, 14.031], [9.415, 18.937, 14.161], [7.501, 24.288, 14.13], [4.724, 22.9, 14.313], [8.314, 21.551, 13.912], [6.54, 26.944, 14.07], [3.957, 25.592, 14.033], [5.33, 29.426, 14.19], [9.11, 28.121, 14.203], [8.745, 17.076, 16.209], [6.103, 15.81, 16.234], [3.46, 14.54, 16.241], [7.599, 19.684, 16.194], [4.98, 18.388, 16.227], [9.238, 23.574, 16.233], [6.671, 22.268, 16.182], [3.892, 20.956, 16.217], [8.308, 26.172, 16.191], [5.631, 24.884, 16.23], [7.195, 28.772, 16.231], [4.588, 27.457, 16.221], [6.897, 17.75, 18.33], [4.25, 16.456, 18.33], [7.955, 15.163, 18.33], [5.838, 20.336, 18.33], [9.544, 19.043, 18.33], [7.426, 24.215, 18.33], [4.779, 22.922, 18.33], [8.485, 21.629, 18.33], [6.367, 26.802, 18.33], [3.72, 25.509, 18.33], [5.309, 29.388, 18.33], [9.014, 28.095, 18.33], [8.75, 17.103, 20.368], [6.103, 15.81, 20.368], [3.456, 14.516, 20.368], [7.691, 19.689, 20.368], [5.044, 18.396, 20.368], [9.279, 23.569, 20.368], [6.632, 22.276, 20.368], [3.985, 20.982, 20.368], [8.22, 26.155, 20.368], [5.573, 24.862, 20.368], [7.161, 28.742, 20.368], [4.515, 27.448, 20.368]]}, "structure_relaxed_by_DFT": {"cell_angstrom": [[6.352, 0.0, 0.0], [0.0, 15.518, 0.0], [0.0, 0.0, 25.868]], "elements": ["Ga", "Ga", "Ga", "Ga", "Ga", "Ga", "N", "N", "N", "N", "N", "N", "Ga", "Ga", "Ga", "Ga", "Ga", "Ga", "N", "N", "N", "N", "N", "N", "Ga", "Ga", "Ga", "Ga", "Ga", "Ga", "N", "N", "N", "N", "N", "N", "Ga", "Ga", "Ga", "Ga", "Ga", "Ga", "N", "N", "N", "N", "N", "N", "Ga", "Ga", "Ga", "Ga", "Ga", "Ga", "N", "N", "N", "N", "N", "N", "Ga", "Ga", "Ga", "Ga", "Ga", "Ga", "N", "N", "N", "N", "N", "N", "Ag", "Ag", "Ag", "Ag", "Ag", "Ag", "Ag", "Ag", "Ag", "Ag", "Ag", "Ag", "Ag", "Ag", "Ag", "Ag", "Ag", "Ag", "Ag", "Ag", "Ag", "Ag", "Ag", "Ag", "Ag", "Ag", "Ag", "Ag", "Ag", "Ag", "Ag", "Ag", "Ag", "Ag", "Ag", "Ag", "Ag", "Ag", "Ag", "Ag", "Ag", "Ag", "Ag", "Ag", "Ag", "Ag", "Ag", "Ag"], "positions_angstrom": [[6.352, 0.158, 5.717], [6.352, 5.331, 5.717], [6.352, 10.504, 5.717], [3.175, 0.158, 5.717], [3.175, 5.331, 5.717], [3.175, 10.504, 5.717], [6.351, 1.953, 5.5], [6.351, 7.125, 5.5], [6.351, 12.298, 5.5], [3.175, 1.953, 5.5], [3.175, 7.125, 5.5], [3.175, 12.298, 5.5], [1.586, 2.57, 6.298], [1.586, 7.743, 6.298], [1.586, 12.916, 6.298], [4.763, 2.57, 6.298], [4.763, 7.743, 6.298], [4.763, 12.916, 6.298], [1.587, 4.512, 6.34], [1.587, 9.685, 6.34], [1.587, 14.858, 6.34], [4.763, 4.512, 6.34], [4.763, 9.685, 6.34], [4.763, 14.858, 6.34], [1.588, 0.008, 8.232], [1.588, 5.181, 8.232], [1.588, 10.354, 8.232], [4.764, 0.008, 8.232], [4.764, 5.181, 8.232], [4.764, 10.354, 8.232], [1.588, 1.957, 8.232], [1.588, 7.13, 8.232], [1.588, 12.303, 8.232], [4.764, 1.957, 8.232], [4.764, 7.13, 8.232], [4.764, 12.303, 8.232], [0.001, 2.583, 9.117], [-0.001, 7.764, 9.093], [-0.0, 12.935, 9.113], [3.179, 2.583, 9.117], [3.177, 7.763, 9.092], [3.17, 12.936, 9.109], [0.006, 4.531, 9.099], [-0.005, 9.709, 9.107], [-0.002, 14.884, 9.114], [3.181, 4.532, 9.103], [3.169, 9.708, 9.102], [3.177, 14.883, 9.112], [6.347, 15.519, 11.009], [6.381, 5.155, 10.978], [6.322, 10.323, 11.004], [3.163, 15.513, 11.005], [3.225, 5.155, 10.989], [3.123, 10.326, 10.995], [6.377, 1.947, 10.987], [6.347, 7.094, 10.94], [6.321, 12.27, 10.977], [3.184, 1.944, 10.981], [3.195, 7.095, 10.942], [3.136, 12.27, 10.97], [1.614, 2.676, 11.844], [1.595, 7.761, 11.753], [1.546, 12.96, 11.862], [4.785, 2.613, 11.876], [4.771, 7.816, 11.753], [4.72, 12.976, 11.787], [1.632, 4.588, 11.86], [1.545, 9.646, 11.827], [1.577, 14.849, 11.805], [4.808, 4.505, 11.82], [4.717, 9.692, 11.81], [4.757, 14.881, 11.858], [6.816, 17.73, 14.16], [4.304, 16.449, 13.981], [7.987, 15.199, 14.038], [5.61, 20.308, 14.008], [9.428, 18.923, 14.136], [7.512, 24.295, 14.112], [4.725, 22.892, 14.266], [8.308, 21.535, 13.901], [6.532, 26.944, 14.048], [4.001, 25.576, 13.996], [5.307, 29.412, 14.161], [9.114, 28.09, 14.157], [8.731, 17.062, 16.131], [6.092, 15.804, 16.151], [3.464, 14.537, 16.157], [7.617, 19.682, 16.119], [4.995, 18.389, 16.145], [9.251, 23.576, 16.153], [6.664, 22.258, 16.096], [3.885, 20.951, 16.131], [8.291, 26.169, 16.124], [5.63, 24.879, 16.157], [7.205, 28.779, 16.144], [4.578, 27.446, 16.137], [6.897, 17.752, 18.196], [4.25, 16.458, 18.196], [7.956, 15.165, 18.196], [5.838, 20.338, 18.196], [9.544, 19.045, 18.196], [7.426, 24.218, 18.196], [4.779, 22.924, 18.196], [8.485, 21.631, 18.196], [6.368, 26.804, 18.196], [3.721, 25.511, 18.196], [5.309, 29.39, 18.196], [9.014, 28.097, 18.196], [8.75, 17.105, 20.234], [6.103, 15.812, 20.234], [3.456, 14.519, 20.234], [7.691, 19.691, 20.234], [5.044, 18.398, 20.234], [9.279, 23.571, 20.234], [6.632, 22.278, 20.234], [3.985, 20.985, 20.234], [8.22, 26.157, 20.234], [5.574, 24.864, 20.234], [7.162, 28.744, 20.234], [4.515, 27.45, 20.234]]}, "run_times": ["search of a film's placings with PET-MAD (120 atoms): 53 s on 16 vCPUs (AMD EPYC).", "r²SCAN+rVV10 relaxation of a slab, 5 runs (48 to 120 atoms): 45 to 199 s each on 16 vCPUs (AMD EPYC, Intel Xeon).", "r²SCAN+rVV10 levels of a slab (120 atoms): 135 s on 16 vCPUs (Intel Xeon)."]}